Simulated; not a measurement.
{"material": "amorphous Fe₅₉Mn₁₇Ta₁₆Mo₈", "nominal_atomic_percent": {"Fe": 59.0, "Mn": 17.0, "Mo": 8.0, "Ta": 16.0}, "how_its_cells_were_made": "The learned potential PET-OMat-S 1.0 cooled 4 melts of about 100 atoms (starting temperature 1700 to 1900 K) at 13 to 41 K/ps, with its pressure corrected to DFT's, to 45% of their starting temperature, and then to 300 K in a few ps. VASP, in r²SCAN at one k-point, with collinear spin from a ferromagnetic start, then relaxed each glass's atoms and volume at 0 K. So fast a quench leaves more disorder than a real glass has, and the composition may really crystallise or unmix.", "cell": "Number 3 of 4. One cell's values scatter about the glass's.", "atoms_in_the_cell": {"Fe": 58, "Mn": 16, "Mo": 8, "Ta": 16}, "structure": {"method": "A learned potential's quench, relaxed in r²SCAN by VASP.", "cubic_cell_side_angstrom": 10.973, "positions_angstrom": {"Fe": [[5.51, 3.37, 3.15], [2.41, 6.37, 4.81], [6.41, 1.71, 4.82], [4.03, 5.37, 3.04], [2.56, 1.22, 0.75], [8.46, 8.36, 6.72], [7.08, 1.86, 9.3], [6.9, 7.28, 5.27], [5.24, 3.8, 9.53], [4.14, 6.86, 9.6], [1.08, 3.36, 8.08], [6.28, 5.69, 3.26], [2.36, 8.8, 4.68], [9.81, 10.33, 6.58], [9.83, 10.01, 10.93], [1.57, 1.96, 3.22], [4.29, 10.73, 0.06], [7.34, 4.04, 8.23], [10.34, 4.4, 3.02], [10.93, 9.71, 8.71], [9.44, 2.93, 9.26], [6.92, 1.01, 2.57], [4.48, 9.05, 5.85], [8.67, 0.46, 4.58], [8.62, 5.99, 3.47], [6.07, 10.56, 8.61], [6.89, 9.78, 4.17], [0.34, 0.26, 1.57], [3.35, 8.37, 0.5], [8.84, 5.49, 9.52], [10.89, 1.35, 5.28], [5.7, 9.76, 1.85], [2.64, 5.21, 8.79], [7.22, 7.89, 2.79], [9.57, 4.3, 0.57], [0.28, 8.14, 6.09], [4.68, 1.33, 9.28], [4.73, 6.18, 5.29], [5.32, 7.15, 1.24], [4.86, 10.68, 4.23], [7.43, 3.82, 10.71], [9.51, 7.87, 2.06], [5.9, 2.42, 7.18], [7.7, 8.36, 0.55], [0.82, 5.78, 7.1], [9.13, 3.3, 4.82], [8.87, 0.33, 8.99], [1.79, 4.73, 3.12], [2.79, 4.68, 6.31], [10.88, 1.27, 7.63], [9.69, 4.33, 7.35], [1.96, 1.95, 6.31], [2.59, 7.26, 2.53], [4.29, 1.26, 2.69], [7.82, 5.99, 1.18], [7.71, 6.28, 7.48], [0.38, 4.9, 9.8], [2.3, 0.91, 8.68]], "Mn": [[0.36, 6.02, 1.29], [10.12, 7.14, 8.13], [9.53, 6.11, 5.72], [2.56, 0.33, 4.63], [5.71, 8.0, 7.75], [0.79, 8.64, 1.51], [8.82, 1.62, 0.5], [3.62, 2.98, 7.71], [1.72, 10.11, 10.57], [1.6, 10.26, 6.77], [5.43, 4.7, 0.94], [7.1, 10.78, 10.94], [9.11, 8.58, 4.46], [5.63, 8.75, 10.29], [3.4, 3.29, 1.81], [9.94, 1.82, 2.91]], "Mo": [[4.74, 8.05, 3.59], [1.47, 7.51, 9.59], [8.65, 10.22, 2.23], [6.55, 6.3, 9.87], [6.98, 10.4, 6.47], [10.01, 7.34, 10.61], [3.56, 9.48, 8.86], [5.65, 2.08, 0.65]], "Ta": [[2.81, 10.15, 2.29], [5.05, 5.28, 7.54], [0.18, 10.18, 4.0], [0.23, 6.94, 3.8], [0.23, 1.27, 10.12], [0.78, 3.25, 1.17], [0.57, 3.92, 5.28], [2.85, 5.63, 0.58], [2.85, 7.48, 7.14], [2.8, 3.08, 10.16], [8.06, 8.81, 9.07], [7.01, 4.36, 5.49], [7.8, 3.52, 2.45], [4.19, 0.53, 6.73], [3.78, 2.96, 4.78], [8.43, 1.87, 6.84]]}}, "density": {"method": "The volume that VASP's r²SCAN gave after the learned potential's quench.", "known_error": "Against 31 measured amorphous metals it was 3% high on average, and its root-mean-square error in a change was 9%.", "g_per_cm3": 9.78}}